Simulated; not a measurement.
{"formula": "Ba3SrTi4O12", "space_group": "I4mm", "property": "Seebeck coefficient against doping and temperature", "of": {"carriers": "electrons"}, "method": {"name": "Boltzmann equation at a constant relaxation time, on HSE06's bands with spin–orbit coupling, as our own script fitted them to its levels and r²SCAN's", "program": "The DFT code and BoltzTraP2 26.3.1"}, "notes": ["BoltzTraP2 interpolated the bands from 133 k-points that symmetry leaves distinct, and misses further points near the edges by about 1 meV.", "Each mass is that of one parabolic band with as many electrons and the same conductivity or Seebeck coefficient.", "While one sign of carrier conducts, the coefficient depends on how the relaxation time changes with energy, and not on its length. The second set of values has scattering in proportion to the density of states, which in doped crystals missed measurements by more, nearly always falling short, and sometimes had the wrong sign.", "The highest power factor is sought among the dopings of 10¹⁷ to 10²¹ per cm³ that give the coefficient the carriers' own sign, and leave the Fermi level within 0.5 eV of the gap.", "Doping only moves the Fermi level in the static crystal's bands, which is crude at 10²¹ per cm³. Phonon drag and polarons are left out, and whether the crystal can be so doped or so heated isn't calculated.", "The remaining notes are on the crystal's structure and ground state.", "The gap in r²SCAN is typically 20 to 30% too narrow, by our tests."], "caution": "Some of these results are doubtful; see the notes after them.", "structure": {"cell": {"a": 7.912, "c": 8.123}, "sites": [["Ba", "2a", 0, 0, 0], ["Ba", "4b", 0, 0.5, 0.0006], ["Sr", "2a", 0, 0, 0.5089], ["Ti", "8c", 0.2492, 0.2492, 0.2591], ["O", "8c", 0.2466, 0.2466, 0.4848], ["O", "8d", 0.2476, 0, 0.7399], ["O", "8d", 0.2492, 0, 0.2408]], "relaxed_in": "r²SCAN", "starting_structure": "an ordered model of a disordered alloy, made by putting other elements into a structure from the Materials Project or the Crystallography Open Database and relaxing it with the learned potential PET-OMat"}, "values": {"net_doping_per_cm3": [1e+18, 1e+19, 1e+20, 1e+21], "seebeck_coefficient_microvolt_per_K": {"300 K": [-516, -321, -146, -32], "600 K": [-613, -415, -225, -68], "900 K": [-666, -468, -274, -107]}, "seebeck_coefficient_with_scattering_by_density_of_states_microvolt_per_K": {"300 K": [-456, -262, -97, -23], "600 K": [-555, -358, -174, -35], "900 K": [-610, -413, -221, -52]}, "seebeck_coefficient_by_axis_microvolt_per_K": {"a": {"300 K": [-517, -321, -147, -32], "600 K": [-614, -416, -225, -64], "900 K": [-664, -466, -271, -97]}, "c": {"300 K": [-492, -296, -113, -52], "600 K": [-586, -390, -206, -271], "900 K": [-779, -584, -410, -327]}}, "conductivity_over_relaxation_time_1e18_per_ohm_m_s": {"300 K": [0.042, 0.42, 4.1, 35], "600 K": [0.04, 0.4, 3.9, 33], "900 K": [0.037, 0.37, 3.6, 31]}, "conductivity_over_relaxation_time_by_axis_1e18_per_ohm_m_s": {"a": {"300 K": [0.062, 0.61, 6.0, 52], "600 K": [0.059, 0.58, 5.8, 49], "900 K": [0.054, 0.54, 5.3, 45]}, "c": {"300 K": [0.0033, 0.032, 0.27, 0.84], "600 K": [0.0024, 0.023, 0.21, 1.9], "900 K": [0.0025, 0.025, 0.25, 4.2]}}, "fermi_level_above_the_conduction_band_bottom_eV": {"300 K": [-0.09, -0.03, 0.06, 0.27], "600 K": [-0.24, -0.12, 0.02, 0.26], "900 K": [-0.41, -0.23, -0.04, 0.24]}, "conductivity_mass_in_electron_masses": {"300 K": [0.67, 0.67, 0.69, 0.8], "600 K": [0.71, 0.71, 0.72, 0.84], "900 K": [0.76, 0.76, 0.77, 0.9]}, "seebeck_mass_in_electron_masses": {"300 K": [1.2, 1.2, 1.3, 1.1], "600 K": [1.3, 1.3, 1.3, 1.2], "900 K": [1.3, 1.3, 1.3, 1.3]}, "highest_power_factor_over_relaxation_time_1e10_W_per_m_K2_s": {"300 K": 9.1, "600 K": 23, "900 K": 38}, "doping_at_that_power_factor_per_cm3": {"300 K": 2e+20, "600 K": 3e+20, "900 K": 5e+20}, "seebeck_coefficient_at_that_power_factor_microvolt_per_K": {"300 K": -108, "600 K": -148, "900 K": -152}, "gap_of_these_bands_eV": 3.32}, "ground_state": {"method": "r²SCAN", "program": "dft", "energy_above_hull_meV_per_atom": 6, "magnetic_order": "none"}, "notes_on_the_results": {"notes": ["The bands are r²SCAN's, corrected by a fit to HSE06's own levels at 35 k-points. Near the edges the fit misses a point that is left out of it by about 2 meV, on average.", "The bands have a gap of 3.32 eV, against a gap of 2.24 eV in r²SCAN with spin–orbit coupling.", "Within 0.3 eV of their bottom, the conduction bands have minima at Γ (one valley).", "The values without an axis are for grains of all orientations side by side. It can conduct under 5% as well along c as it does at best, so the coefficient there is of little use."], "on_the_method": {"known_error": "In our only tests with gaps over 1 eV in r²SCAN, on three oxides and TiCoSb, whose gaps reach 2.2 eV, it fell short of all 14 measured coefficients, typically by a third."}}, "run_times": {"this_property": ["r²SCAN+SOC single point with band energies, 5 runs (20 atoms, 32 k-points): from 15 s (bands at 5 k-points) to 54 s (bands at 80 k-points) on 16 vCPUs (AMD EPYC), summing to 2.6 min.", "Gaussian-process model of a hybrid's correction to the bands, 3 runs: 2 s each on 4 vCPUs (AMD EPYC), summing to 6 s.", "HSE06+SOC single point with band energies, 3 runs (20 atoms, 16 k-points, light settings): from 4.1 min to 4.5 min (both of those: bands at 9 k-points) on 16 vCPUs (AMD EPYC), summing to 13 min.", "BoltzTraP2, band interpolation and Boltzmann transport (20 atoms, 34 bands, 133 irreducible k-points): 13 s on 4 vCPUs (AMD EPYC).", "BoltzTraP2, band interpolation and search for valleys (20 atoms, 34 bands, 133 irreducible k-points): 2 s on 4 vCPUs (AMD EPYC).", "Together these used 4.2 vCPU-hours."]}}